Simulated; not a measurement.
{"formula": "AgNiAlF6", "space_group": "P-31c", "property": "effective masses", "method": {"name": "r²SCAN+U without spin–orbit coupling or phonons, as the bare bands' conductivity masses, averaged over each edge's carriers at 300 K", "program": "The DFT code and BoltzTraP2 26.3.1"}, "notes": ["A carrier's mass is the harmonic mean over directions.", "The distance to the next band is the least at one k-point, among the states within 0.1 eV of the edge.", "A density-of-states mass is that of one band with both spins which would hold as many carriers.", "Spin–orbit coupling splits a degenerate valence top, and can make the holes' density-of-states mass lighter.", "The moments are held in their order, which a real crystal may have lost at 300 K. Another order, even of nearly the same energy, can halve or double a heavy mass.", "These masses can depend strongly on the U, and with the same U two codes differed by a quarter in one of our tests. Real carriers in such a crystal may hop as small polarons, which are left out.", "The remaining notes are on the crystal's structure and ground state.", "In our tests on five chlorides and bromides, the gap in r²SCAN with a U was up to 1.5 eV too narrow. We have tested no fluoride, whose gap may be several eV too narrow.", "r²SCAN+U can choose the wrong magnetic order, or give one to a crystal that really has none."], "caution": "Some of these results are doubtful; see the notes after them.", "structure": {"cell": {"a": 5.107, "c": 10.384}, "sites": [["Ag", "2b", 0, 0, 0], ["Ni", "2c", "1/3", "2/3", 0.25], ["Al", "2d", "2/3", "1/3", 0.25], ["F", "12i", 0.0284, 0.385, 0.6517]], "relaxed_in": "r²SCAN+U (U = 2.4 eV on Ni)", "starting_structure": "a calculated one from the Alexandria database"}, "values": {"electron_mass_mₑ": 0.57, "electron_masses_by_direction_mₑ": {"in the ab plane": 0.58, "along c": 0.56}, "electron_density_of_states_mass_mₑ": 0.37, "effective_density_of_conduction_states_at_300_K_per_cm3": 5.7e+18, "conduction_bottom_at": "Γ", "distance_to_the_next_conduction_band_of_its_spin_eV": 0.47, "distance_to_the_conduction_bottom_of_the_other_spin_eV": 0.07, "hole_mass_mₑ": 7.3, "hole_masses_by_direction_mₑ": {"in the ab plane": 9.6, "along c": 4.9}, "hole_density_of_states_mass_mₑ": 18, "effective_density_of_valence_states_at_300_K_per_cm3": 1.9e+21, "valence_top_at": "Γ", "distance_to_the_next_valence_band_of_its_spin_eV": 0.0, "distance_to_the_valence_top_of_the_other_spin_eV": 0.03}, "ground_state": {"method": "r²SCAN+U", "program": "dft", "energy_above_hull_meV_per_atom": 36, "magnetic_order": "ferromagnetic", "kind_of_order_is_decided_in_this_method": false}, "notes_on_the_results": {"notes": ["Two bands of one spin meet at the valence top.", "The remaining notes are on the crystal's structure and ground state.", "The magnetic order is undecided, since the lowest states are too close to rank with confidence."], "on_the_method": {"known_error": "We have no test on magnets or on bands as narrow as its holes', whose masses depend strongly on the functional and the U, and whose real carriers often hop as small polarons."}}, "run_times": {"this_property": ["r²SCAN+U single point with band energies, 5 runs (18 atoms, 256 k-points, spin-polarised): from 13 s (bands at 35 k-points) to 41 s (bands at 320 k-points) on 16 vCPUs (AMD EPYC), summing to 2.4 min.", "BoltzTraP2, band interpolation and Boltzmann transport (18 atoms, 11 bands, 472 irreducible k-points): 8 s on 4 vCPUs (AMD EPYC).", "Together these used 38 vCPU-minutes."]}}